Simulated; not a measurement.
{"material": "amorphous Al₀.₉Si₀.₁O₁.₅₅ on Si", "family": "amorphous insulators on silicon, germanium and other cubic channels", "design": {"channel": "Si", "host": "Al", "guest": "Si", "share": 0.1, "nitrogen": 0}, "what": "one cell of amorphous Al₀.₉Si₀.₁O₁.₅₅", "formula": "Al44O76Si5", "method": "Quenched from the melt with the learned potential PET-MAD, which also gave the vibrations, and relaxed with its cell in r²SCAN (our DFT code). The gap with vibrations is from one snapshot, so its difference from the gap at rest is noisy. A gap is at Γ. It passes over one filled level for every 20 anions, and up to as many empty ones that are spread over fewer than ten atoms. Our DFT code is version 0.2.0, and VASP is version 6.6.1, in our patched build r10. PET-MAD gives forces in two ways, as the gradient of its energy and by a quicker direct prediction, which needn't agree with it. This cell was quenched with the gradient, and the glasses in the method's own check against measurements with the direct forces. The optical permittivity is from r²SCAN in VASP.", "check_against_measurements": {"summary": "This method failed its check, against internal photoemission from one group on 12 channels and photoemission from seven groups on silicon. Between channels, a change in the insulator's conduction edge over the channel's valence edge was 0.68 eV off (root mean square), where 0.5 was allowed and predicting no change gives 0.70. A change of insulator was 0.69 eV off for electrons, against 0.64, and 0.87 for holes, against 0.92. Without silica, both were about twice as far off as predicting no change. Against internal photoemission, the conduction edges of insulators other than silica lay 0.5 eV too low on silicon, on average, and 0.5 eV too high on germanium. Barriers for holes were 0.7 eV too high on average, and Al₂O₃'s and HfO₂'s on silicon 0.9 to 2.3 eV too high. Nine of the alloy channels weren't compared, SiGe among them. The channel's gap, which the barrier for electrons subtracts, is unchecked, as are the density, the permittivity and the bonds.", "properties": {}}, "caveats": ["By our own rule, a cell is partly crystallised if its cations' strongest Bragg peak is over half a perfect crystal's. Glassy ones have 0.15 to 0.4 of it, and some lie between.", "The hybrid's gaps of these glasses can miss those of real films by about 2 eV either way. Silica's is 9.9 eV against a measured 8.9 (Afanas'ev and Stesmans, 2000)."], "quench_ps": 13.8, "partly_crystallised": false, "density_g_cm3": 2.984, "optical_permittivity_zz": 2.671, "gap_ev": {"r2scan": 4.407, "hse06": 5.495, "dielectric_dependent_pbe0": 7.495, "dielectric_dependent_pbe0_with_vibrations": 7.166}, "cations": {"Al": {"anions_around": 4.477, "median_bond_angstrom": 1.81}, "Si": {"anions_around": 4.0, "median_bond_angstrom": 1.615}}, "largest_force_left_ev_angstrom": 0.026, "structure_from_learned_potential": {"lattice_angstrom": [[11.224, 0.0, 0.0], [0.0, 11.224, 0.0], [0.0, 0.0, 11.224]], "sites_fractional": [["O", 0.8708, 0.431, 0.4735], ["O", 0.632, 0.8608, 0.8706], ["Si", 0.5613, 0.7977, 0.9754], ["O", 0.2274, 0.6313, 0.5609], ["Al", 0.6161, 0.9978, 0.8018], ["O", 0.4611, 0.4882, 0.999], ["O", 0.7856, 0.9698, 0.1068], ["Al", 0.62, 0.5131, 0.956], ["Al", 0.9347, 0.4618, 0.6049], ["O", 0.3452, 0.4662, 0.1998], ["O", 0.064, 0.1926, 0.5206], ["O", 0.2018, 0.6209, 0.3075], ["Al", 0.1864, 0.5146, 0.1896], ["Al", 0.0809, 0.6857, 0.5523], ["O", 0.2969, 0.2933, 0.0215], ["Al", 0.3301, 0.4111, 0.9201], ["O", 0.3743, 0.4885, 0.4787], ["Si", 0.6517, 0.5876, 0.3116], ["O", 0.5585, 0.1485, 0.3102], ["Al", 0.9932, 0.1396, 0.3924], ["O", 0.4516, 0.6813, 0.6367], ["O", 0.6006, 0.6621, 0.9695], ["O", 0.4081, 0.8102, 0.9415], ["Al", 0.1111, 0.9768, 0.2201], ["O", 0.7402, 0.123, 0.4916], ["O", 0.0476, 0.6107, 0.1567], ["Al", 0.0372, 0.2708, 0.1998], ["O", 0.5343, 0.2988, 0.5127], ["O", 0.8098, 0.7444, 0.132], ["O", 0.3088, 0.8781, 0.5687], ["O", 0.1645, 0.9944, 0.0676], ["Al", 0.0816, 0.6234, 0.9922], ["Al", 0.8145, 0.727, 0.63], ["O", 0.6595, 0.4146, 0.8447], ["O", 0.8144, 0.8421, 0.527], ["O", 0.9188, 0.3955, 0.1593], ["Al", 0.7201, 0.0746, 0.0069], ["Al", 0.8538, 0.5861, 0.1216], ["O", 0.0711, 0.8375, 0.6043], ["O", 0.0801, 0.6036, 0.8213], ["Al", 0.0895, 0.738, 0.2719], ["O", 0.779, 0.0398, 0.8653], ["Al", 0.9163, 0.6217, 0.8106], ["O", 0.1644, 0.7619, 0.9996], ["O", 0.1242, 0.3782, 0.8736], ["O", 0.9664, 0.8991, 0.9378], ["Al", 0.4008, 0.1067, 0.3106], ["O", 0.9164, 0.0204, 0.6717], ["Al", 0.5811, 0.5875, 0.5955], ["O", 0.2293, 0.5521, 0.0165], ["Al", 0.9632, 0.8723, 0.4856], ["O", 0.5614, 0.8699, 0.5172], ["Al", 0.3093, 0.7061, 0.0162], ["Al", 0.191, 0.9206, 0.6619], ["O", 0.4969, 0.2702, 0.1074], ["O", 0.4991, 0.4707, 0.6699], ["O", 0.741, 0.4825, 0.0509], ["O", 0.6841, 0.0027, 0.6614], ["O", 0.9459, 0.6297, 0.6132], ["O", 0.2846, 0.497, 0.776], ["O", 0.0578, 0.135, 0.8305], ["Al", 0.0248, 0.141, 0.6772], ["Al", 0.7975, 0.3388, 0.7854], ["O", 0.9283, 0.2585, 0.3192], ["O", 0.312, 0.1439, 0.1835], ["O", 0.1891, 0.8697, 0.3081], ["Al", 0.3568, 0.5498, 0.6402], ["Al", 0.3097, 0.6245, 0.4194], ["O", 0.0872, 0.4426, 0.6429], ["O", 0.5666, 0.5166, 0.215], ["O", 0.0133, 0.8555, 0.1822], ["Al", 0.0305, 0.2571, 0.9141], ["Si", 0.4009, 0.3404, 0.4735], ["O", 0.7895, 0.5496, 0.2744], ["Al", 0.2268, 0.1405, 0.0477], ["Al", 0.3622, 0.9494, 0.8661], ["Al", 0.3107, 0.9018, 0.404], ["O", 0.4385, 0.3059, 0.8459], ["O", 0.8709, 0.4775, 0.7526], ["O", 0.4607, 0.9494, 0.745], ["O", 0.5771, 0.8655, 0.0991], ["Si", 0.4494, 0.5425, 0.1384], ["O", 0.4013, 0.6765, 0.1346], ["O", 0.8698, 0.775, 0.7712], ["Al", 0.4527, 0.8407, 0.6238], ["Al", 0.6981, 0.956, 0.4974], ["O", 0.923, 0.6148, 0.9711], ["Al", 0.7795, 0.1332, 0.6502], ["Al", 0.2205, 0.1603, 0.5309], ["O", 0.7002, 0.6399, 0.6685], ["O", 0.2915, 0.0689, 0.426], ["O", 0.4315, 0.9494, 0.3124], ["Al", 0.4537, 0.1997, 0.9681], ["O", 0.0182, 0.7359, 0.4136], ["O", 0.6985, 0.3223, 0.3123], ["O", 0.1777, 0.0711, 0.6515], ["O", 0.3061, 0.2846, 0.5654], ["O", 0.5764, 0.098, 0.9309], ["O", 0.1621, 0.3636, 0.2211], ["O", 0.8939, 0.2489, 0.6827], ["O", 0.8778, 0.302, 0.9203], ["Al", 0.555, 0.3439, 0.7448], ["Al", 0.64, 0.2241, 0.4254], ["Al", 0.8977, 0.8639, 0.0785], ["O", 0.0762, 0.215, 0.0554], ["Al", 0.3257, 0.3059, 0.1893], ["O", 0.6771, 0.2457, 0.7144], ["O", 0.395, 0.7505, 0.3963], ["O", 0.6236, 0.7265, 0.2839], ["O", 0.216, 0.9041, 0.8192], ["O", 0.7314, 0.2126, 0.0909], ["O", 0.9604, 0.9919, 0.3983], ["O", 0.0874, 0.1237, 0.2639], ["Al", 0.1217, 0.9056, 0.9484], ["Al", 0.6172, 0.2442, 0.1992], ["O", 0.6766, 0.9263, 0.3374], ["O", 0.3767, 0.2842, 0.3423], ["Al", 0.8795, 0.9346, 0.8036], ["Al", 0.8433, 0.3942, 0.3264], ["Al", 0.814, 0.3442, 0.0551], ["Al", 0.6992, 0.852, 0.1978], ["Si", 0.1366, 0.4765, 0.7709], ["Al", 0.5332, 0.8375, 0.3612], ["O", 0.615, 0.563, 0.4461], ["O", 0.3425, 0.0832, 0.9439]]}, "structure_after_r2scan": {"lattice_angstrom": [[11.476, 0.273, 0.084], [0.273, 10.904, -0.223], [0.084, -0.223, 11.322]], "sites_fractional": [["O", 0.8414, 0.4221, 0.5038], ["O", 0.6288, 0.8572, 0.8746], ["Si", 0.5606, 0.8057, 0.9827], ["O", 0.2281, 0.6412, 0.5788], ["Al", 0.621, 0.9923, 0.8012], ["O", 0.4709, 0.4878, 0.0053], ["O", 0.7865, 0.9619, 0.1034], ["Al", 0.6219, 0.5148, 0.9656], ["Al", 0.9334, 0.4687, 0.6099], ["O", 0.3416, 0.4722, 0.1995], ["O", 0.0564, 0.1988, 0.5117], ["O", 0.1959, 0.6192, 0.3439], ["Al", 0.19, 0.514, 0.2252], ["Al", 0.0816, 0.6938, 0.5532], ["O", 0.3021, 0.2991, 0.018], ["Al", 0.3407, 0.4186, 0.9202], ["O", 0.3757, 0.4895, 0.4875], ["Si", 0.6431, 0.5822, 0.3124], ["O", 0.5533, 0.1446, 0.3019], ["Al", 0.99, 0.1509, 0.3802], ["O", 0.4458, 0.6858, 0.6373], ["O", 0.6039, 0.6667, 0.9893], ["O", 0.4126, 0.8117, 0.9454], ["Al", 0.1173, 0.9771, 0.2066], ["O", 0.7316, 0.1157, 0.4891], ["O", 0.0907, 0.6171, 0.158], ["Al", 0.0381, 0.2832, 0.187], ["O", 0.5209, 0.2849, 0.5141], ["O", 0.8172, 0.737, 0.1476], ["O", 0.3088, 0.8926, 0.565], ["O", 0.1742, 0.9942, 0.0594], ["Al", 0.1008, 0.6165, 0.9937], ["Al", 0.8176, 0.7284, 0.6356], ["O", 0.6626, 0.4234, 0.845], ["O", 0.8136, 0.8386, 0.5279], ["O", 0.9336, 0.4064, 0.1282], ["Al", 0.7209, 0.068, 0.0048], ["Al", 0.8532, 0.5718, 0.1232], ["O", 0.0722, 0.8484, 0.6175], ["O", 0.0804, 0.5807, 0.8277], ["Al", 0.0953, 0.7478, 0.2816], ["O", 0.7805, 0.0334, 0.8622], ["Al", 0.9239, 0.6254, 0.8292], ["O", 0.1723, 0.7598, 0.9881], ["O", 0.1119, 0.3335, 0.8338], ["O", 0.9733, 0.8923, 0.9448], ["Al", 0.3967, 0.1091, 0.3064], ["O", 0.9103, 0.0143, 0.6467], ["Al", 0.5804, 0.5916, 0.5983], ["O", 0.2547, 0.5514, 0.9841], ["Al", 0.9548, 0.8978, 0.507], ["O", 0.5581, 0.8682, 0.5146], ["Al", 0.3156, 0.7049, 0.0105], ["Al", 0.1927, 0.9293, 0.6638], ["O", 0.493, 0.2692, 0.1119], ["O", 0.503, 0.4756, 0.6753], ["O", 0.7416, 0.4807, 0.0538], ["O", 0.6788, 0.004, 0.66], ["O", 0.9495, 0.6317, 0.6009], ["O", 0.2806, 0.4727, 0.7647], ["O", 0.0188, 0.0857, 0.8241], ["Al", 0.014, 0.1375, 0.6614], ["Al", 0.7982, 0.3446, 0.7831], ["O", 0.9301, 0.2835, 0.3112], ["O", 0.3124, 0.1433, 0.1784], ["O", 0.1953, 0.8738, 0.2993], ["Al", 0.3565, 0.5499, 0.6486], ["Al", 0.3118, 0.632, 0.4399], ["O", 0.0838, 0.4379, 0.6299], ["O", 0.5589, 0.5077, 0.2194], ["O", 0.0188, 0.857, 0.1816], ["Al", 0.021, 0.2305, 0.9009], ["Si", 0.3935, 0.337, 0.4749], ["O", 0.7813, 0.5346, 0.2809], ["Al", 0.2336, 0.1436, 0.0433], ["Al", 0.3668, 0.9452, 0.8632], ["Al", 0.3094, 0.9068, 0.3994], ["O", 0.4496, 0.3074, 0.8485], ["O", 0.8727, 0.4864, 0.7597], ["O", 0.4641, 0.9487, 0.7446], ["O", 0.5782, 0.8808, 0.1043], ["Si", 0.4463, 0.5458, 0.1428], ["O", 0.3932, 0.6834, 0.1381], ["O", 0.879, 0.7768, 0.7751], ["Al", 0.4494, 0.8468, 0.6185], ["Al", 0.6935, 0.9473, 0.4988], ["O", 0.9388, 0.6215, 0.988], ["Al", 0.7741, 0.1304, 0.6429], ["Al", 0.2091, 0.1693, 0.5274], ["O", 0.6973, 0.6513, 0.6617], ["O", 0.2819, 0.0768, 0.4177], ["O", 0.4304, 0.9491, 0.3126], ["Al", 0.4562, 0.2006, 0.9679], ["O", 0.024, 0.7583, 0.4217], ["O", 0.6906, 0.3137, 0.3224], ["O", 0.1684, 0.086, 0.652], ["O", 0.2959, 0.2894, 0.5617], ["O", 0.5817, 0.0995, 0.9312], ["O", 0.1655, 0.3599, 0.2233], ["O", 0.8915, 0.2445, 0.6829], ["O", 0.8731, 0.2901, 0.9137], ["Al", 0.5605, 0.3492, 0.75], ["Al", 0.6281, 0.2112, 0.4236], ["Al", 0.9039, 0.8508, 0.0816], ["O", 0.083, 0.2161, 0.04], ["Al", 0.3325, 0.3068, 0.1839], ["O", 0.6817, 0.2524, 0.7093], ["O", 0.3943, 0.7509, 0.3974], ["O", 0.6174, 0.7213, 0.2746], ["O", 0.2239, 0.9078, 0.8158], ["O", 0.731, 0.2136, 0.0924], ["O", 0.955, 0.0045, 0.4026], ["O", 0.0765, 0.1278, 0.2489], ["Al", 0.1249, 0.9047, 0.942], ["Al", 0.6137, 0.2447, 0.2002], ["O", 0.6733, 0.9212, 0.3402], ["O", 0.3733, 0.2872, 0.3398], ["Al", 0.9076, 0.9526, 0.8079], ["Al", 0.8194, 0.3925, 0.3583], ["Al", 0.8181, 0.3379, 0.052], ["Al", 0.6999, 0.8518, 0.1977], ["Si", 0.1365, 0.4516, 0.7588], ["Al", 0.5319, 0.8367, 0.3599], ["O", 0.6068, 0.5634, 0.4461], ["O", 0.3488, 0.0855, 0.9399]]}, "run_times": ["r²SCAN and HSE06 on the channel's crystal in our DFT code (8 atoms): 26 s on 16 vCPUs (Intel Xeon).", "melt and quench of the insulator on the channel with PET-MAD, 10 runs (239 atoms): 725 to 1,711 s each on 16 vCPUs (AMD EPYC, Intel Xeon).", "r²SCAN relaxation of the stack in our DFT code, 10 runs (239 atoms): 59 to 265 s each on 16 vCPUs (AMD EPYC, Intel Xeon).", "melt, quench and vibrations of the glass with PET-MAD, on its energy's gradient, 6 runs (125 atoms): 4,463 to 4,611 s each on 4 vCPUs (AMD EPYC).", "r²SCAN relaxation of the glass in our DFT code, 6 runs (125 atoms): 143 to 1,448 s each on 16 vCPUs (AMD EPYC, Intel Xeon).", "levels of the glass in our DFT code, once with HSE06 and twice with dielectric-dependent PBE0, 6 runs (125 atoms): 157 to 767 s each on 16 vCPUs (AMD EPYC, Intel Xeon)."]}